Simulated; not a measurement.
{"step": "Co(CH2CCH2)(CO)* → Co(CO)* + CH2CCH2*", "face": "Co(0001)", "about": "Part of a network of reactions for the thermal atomic layer deposition of Co on itself. The slab was cut from the crystal at rev-vdW-DF2's lattice (a = 2.478, c = 4.003 Å), and is 6.0 Å thick, with its lowest 50% of atoms held. It's a magnet in rev-vdW-DF2, with up to 1.7 μB on an atom, and the learned potentials that proposed its structures take no spin. In rev-vdW-DF2's tests of this slab with Cl, CO and an adatom, a finer k-mesh than the energies' moved an energy of adsorption by up to 0.02 eV (1.2%), a wider cell (where the site was the same) by 0.01 eV (0.7%), and more held layers by 0.02 eV (0.9%), where the percentages are of those energies' mean size. r²SCAN+rVV10 makes the clean slab a stronger magnet than rev-vdW-DF2 does (1.80 μB an atom against 1.67), and can stand apart on it: counted from CH₄ and H₂, it puts a C atom 0.67 eV higher, against at most 0.13 on the pure metals without spin.", "method": "Plane-wave PAW DFT in our DFT code. rev-vdW-DF2 made the structures and vibrations, from starts that learned potentials proposed, and r²SCAN+rVV10, optB88-vdW and RPBE are single points on those structures. optB88-vdW is close kin to rev-vdW-DF2, so their agreement shows little, and RPBE has no dispersion, so it binds large fragments too weakly. A star marks what is adsorbed. Each fragment is alone in its cell on a clean face, where a film that grows is crowded and rough. Energies are electronic, with no zero-point energy unless they say so. The slab is Co64, with its lowest 32 atoms held, in a cell of 0.85 nm² by 22.5 Å, with a dipole correction. Its k-mesh is 2×2 shifted for structures and 3×3 shifted for energies, which are extrapolated from a Gaussian smearing of 0.2 eV. Each energy had a search for lower electronic states. rev-vdW-DF2's also tested for a magnet, and the other methods have spin only where it found one. Wavenumbers are with the slab held still, so by the reduced mass the stretch of a bond to one of its atoms is too low, by up to about half where that atom is much the lighter. Reactants and products are each at their lowest found, and apart, from runs that aren't among those timed here. Atoms count as bonded within 1.22 times the sum of their covalent radii plus 0.1 Å, and hollows of different stacking aren't told apart.", "search": "The learned potential PET-MAD began 32 scans, and refined the lowest, which it also tried at 24 other places. Another learned potential climbed from 32 copies of the lowest tops. DFT tried 4 of the lowest paths, and a lower one may exist. Moves between sites and conformers are taken to be faster than the step. One calculator jumped between all these structures, which is the likely cause of any warning on its trajectory's energy.", "known_errors": ["Against 15 barriers of small molecules on Ru, Rh, Ir and NiAl, derived from measurements (three are those of functionals that match molecular beams, one of them RPBE), the mean absolute error was 0.41 eV (46% of the mean size) in rev-vdW-DF2, 0.50 (55%) in r²SCAN+rVV10, 0.35 (39%) in optB88-vdW and 0.16 (18%) in RPBE. On average rev-vdW-DF2 put the 7 from the gas 0.56 eV (77%) too low, the 5 splittings on the surface 0.29 eV (31%) too low and the 3 recombinations 0.28 eV (22%) too high. In rev-vdW-DF2, 29 differences between them of over 0.2 eV (0.87 on average) were 58% off, and 86% had the right sign. So rev-vdW-DF2 missed our pass mark (0.2 eV and 25%, with differences under 50% off and 85% right in sign). RPBE met it. Trends between faces are barely tested. No measured case had a halogen, a precursor or a large ligand, or was on Mo or a silicide.", "In all 26 whole reactions that were checked against tabulated enthalpies (of metal halides, carbonyls and RuO₄), all four methods put the way from the gaseous precursor to the film too far uphill, by a mean 1.6 to 1.9 eV a molecule (47% to 57% of the mean size). Their spread doesn't show this error, and how it's shared among the steps is unknown.", "A random 162 steps were searched again on PET-MAD alone, about three times as hard and from another seed. In rev-vdW-DF2 its top was over 0.1 eV lower (about 14% of a typical barrier) in 24, and that much higher in 11. Only 10 of the lower ones were converged saddles that lead to the products, and those were at most 0.5 eV lower.", "As a test of the program alone, VASP made r²SCAN+rVV10 single points on the same structures for 1099 steps of smaller fragments without spin. Its barriers differed from our DFT code's by a mean 0.004 eV (0.6% of their mean size), and by at most 0.03."], "outcome": "The top is a saddle that was converged on DFT's forces, with a negative curvature along its mode. DFT relaxations from its two sides gave the structures before and after it. Those could stop at 0.05 eV/Å, so either may be a shelf and no true minimum.", "top_above_the_reactants_eV": {"rev-vdW-DF2": 0.7, "r²SCAN+rVV10": 0.51, "optB88-vdW": 0.63, "RPBE": 0.56, "range": "0.19 eV, 32% of their mean size (0.19 eV without RPBE)"}, "reaction_energy_eV": {"rev-vdW-DF2": 0.64, "r²SCAN+rVV10": 0.65, "optB88-vdW": 0.6, "RPBE": 0.51, "range": "0.14 eV, 23% of their mean size (0.05 eV without RPBE)", "signs": "agree"}, "rates": {"about": "By transition-state theory, at kT/h over the highest in free energy of the top and the two sides, with no tunnelling, diffusion or count of equivalent paths. Where two fragments meet, a constant is per site, and is to be multiplied by both coverages. The adsorbate's atoms vibrate harmonically on a rigid slab, with imaginary modes and those under 50 cm⁻¹ raised to that, which understates the entropy of what is loosely bound.", "°C": [200, 300, 400], "forward": {"rev-vdW-DF2_zero_point_change_to_the_top_eV": -0.02, "rev-vdW-DF2_prefactor_over_the_top_at_300_°C_per_s": "1.6e+13", "log10_rate_constant_per_s": {"rev-vdW-DF2": [5.9, 7.2, 8.2], "r²SCAN+rVV10": [7.0, 8.3, 9.2], "optB88-vdW": [6.7, 7.9, 8.7], "RPBE": [7.4, 8.5, 9.2], "range": [1.5, 1.3, 1.0], "range_without_RPBE": [1.1, 1.1, 1.0]}}, "backward": {"rev-vdW-DF2_zero_point_change_to_the_top_eV": 0.01, "rev-vdW-DF2_prefactor_over_the_top_at_300_°C_per_s": "4.0e+12", "log10_rate_constant_per_s": {"rev-vdW-DF2": [11.7, 11.9, 12.0], "r²SCAN+rVV10": [13.0, 13.1, 13.1], "optB88-vdW": [12.2, 12.2, 12.3], "RPBE": [11.9, 12.0, 12.1], "range": [1.3, 1.2, 1.1], "range_without_RPBE": [1.3, 1.2, 1.1]}}}, "in_rev-vdW-DF2": {"apart": {"Co(CH2CCH2)(CO)*": "Co to 3 Co; C to 1 Co; C to 2 Co (×2); C to 3 Co", "Co(CO)*": "Co to 3 Co; C to 3 Co", "CH2CCH2*": "C to 1 Co; C to 3 Co; C to 2 Co"}, "along_the_path": {"before": {"eV_against_the_top_on_the_structures_mesh": -0.39, "parting_Co1–C5_Å": 1.96, "bonded": "Co to 3 Co; C to 2 Co; C to 1 Co (×2); C to 3 Co"}, "top": {"eV_against_the_top_on_the_structures_mesh": 0.0, "parting_Co1–C5_Å": 2.91, "bonded": "Co to 3 Co; C to 1 Co (×2); C to 3 Co (×2)"}, "after": {"eV_against_the_top_on_the_structures_mesh": -0.01, "parting_Co1–C5_Å": 3.18, "bonded": "Co to 4 Co; C to 1 Co (×2); C to 3 Co (×2)"}}, "at_the_top": {"bonds_to_the_slab_Å": {"Co1–Co(s)": [2.27, 2.27, 2.39], "C2–Co(s)": [2.02], "C5–Co(s)": [1.91, 2.25, 2.25], "C6–Co(s)": [2.02], "C9–Co(s)": [1.89, 1.98, 2.01]}, "own_bonds_Å": {"C2–C5": 1.45, "C5–C6": 1.45, "Co1–C9": 2.21, "Co1–O10": 2.03, "C9–O10": 1.25}, "bader_charge_e": -0.86, "bader_charges_e": {"Co1": 0.42, "C2": -0.17, "C5": -0.31, "C6": -0.17, "C9": 0.35, "O10": -1.09}, "work_function_eV": {"clean": 5.21, "with_it": 4.64}, "d_band_centre_of_the_bonded_atoms_when_clean_eV": -1.39, "moment_of_the_cell_μB": {"clean": 106.89, "with_it": 105.53}, "largest_move_of_a_slab_atom_Å": 0.15, "wavenumbers_cm-1": "26 72 117 139 162 186 211 238 267 286 314 340 348 432 499 608 641 841 895 916 930 1088 1225 1393 1405 1421 2943 2947 3008 3017", "structure_Å": "Co1 0.00 0.00 1.79; C2 -2.38 2.86 2.04; H3 -1.38 3.22 2.30; H4 -3.16 3.27 2.70; C5 -2.50 1.48 1.62; C6 -3.61 0.64 2.04; H7 -4.37 1.08 2.70; H8 -3.39 -0.41 2.28; C9 0.87 -1.99 1.38; O10 0.74 -1.71 2.59; Co(s) -0.36 -1.28 -0.05; Co(s) -1.47 0.88 0.13; Co(s) 0.97 0.98 -0.01; Co(s) -2.78 3.07 0.07; Co(s) -4.02 0.91 0.07; Co(s) 0.95 -3.37 0.10; Co(s) 2.16 -1.21 0.10"}}, "notes": ["In r²SCAN+rVV10 the top lies below the reactants or the products, so the barrier is only the rise to the higher of those."], "doubts": ["Some of these results are doubtful; see the notes after them."], "notes_on_the_results": {"doubts": ["Co(CO)* has a ligand that touches its Co only by another atom than the usual C, which is 2.40 Å away.", "CH2CCH2* had the program's warning on its electronic state: unconfirmed state.", "On a rigid slab the saddle has no imaginary mode, so its lowest one is left out of the rates.", "The top changes the cell's moment by -1.4 μB in rev-vdW-DF2, but by +0.9 in r²SCAN+rVV10, so their magnetic states may differ."]}, "run_times": ["a search for a fragment's poses with the learned potential PET-MAD (74 atoms): 550 s on 16 vCPUs (AMD EPYC).", "a search for a step's saddles with the learned potential PET-MAD (74 atoms): 2,025 s on 16 vCPUs (AMD EPYC).", "rev-vdW-DF2 search for a saddle and its ends in our DFT code, with the learned potential PET-MAD choosing the steps, 3 runs (74 atoms): 722 to 5,463 s each on 16 vCPUs (AMD EPYC).", "rev-vdW-DF2 relaxation of a slab in our DFT code (64 atoms): 82 s on 16 vCPUs (Intel Xeon).", "rev-vdW-DF2 single point on a slab in our DFT code, with a search for lower electronic states, 3 runs (64 to 74 atoms): 138 to 328 s each on 16 vCPUs (Intel Xeon).", "r²SCAN+rVV10 single point on a slab in our DFT code, with a search for lower electronic states, 2 runs (64 to 74 atoms): 241 to 526 s each on 16 vCPUs (AMD EPYC).", "optB88-vdW single point on a slab in our DFT code, with a search for lower electronic states, 2 runs (64 to 74 atoms): 176 to 277 s each on 16 vCPUs (AMD EPYC, Intel Xeon).", "RPBE single point on a slab in our DFT code, with a search for lower electronic states, 2 runs (64 to 74 atoms): 124 to 145 s each on 16 vCPUs (AMD EPYC).", "searches for saddles and their ends with a learned potential, and not DFT (74 atoms): 25 s on one shared H100.", "rev-vdW-DF2 relaxation of a held top in our DFT code, with the learned potential PET-MAD choosing the steps (74 atoms): 108 s on 16 vCPUs (AMD EPYC).", "rev-vdW-DF2 force constants of an adsorbate by finite differences in our DFT code, 2 runs (74 atoms): 610 to 633 s each on 16 vCPUs (AMD EPYC)."]}